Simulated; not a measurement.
{"formula": "Ti5NbCo4", "space_group": "P4/mmm", "property": "magnetic ground state among collinear orders", "method": {"name": "r²SCAN", "program": "dft", "known_error": "On metals of V to Ni other than oxides and halides in our tests, it told rightly whether a magnet has a net moment or is an antiferromagnet in 82 of 96, made strong magnets' net moments 14% too large on average, and gave moments to 13 of 22 that have no magnetic order. Its competing phases and elements may have used any of our builds. Put on one zero, their energies agreed within 0.13 meV per atom in nine of ten, but about one magnetic run in fifty ended in another state."}, "notes": ["The moments are spins alone, and a site's is that within a sphere whose radius is about 0.4 of its atom's shortest bond.", "A label such as Ti1 counts that element's sites, in the structure's order.", "The polarisation is averaged over about 0.1 eV.", "Moments that are too large can reverse the polarisation's sign, as they do in iron.", "r²SCAN puts the magnetic metals Cr, Fe and Co too low in energy beside many of their compounds, so one that has been made can seem unstable, most of all where that element is among its competing phases.", "In our tests r²SCAN made most magnetic metals' net moments too large, a few by over half. A weak moment can be several times too large, and even a large one may not be real."], "caution": "Some of these results are doubtful; see the notes after them.", "structure": {"cell": {"a": 2.984, "c": 15.948}, "sites": [["Ti", "1a", 0, 0, 0], ["Ti", "2g", 0, 0, 0.1874], ["Ti", "2g", 0, 0, 0.3752], ["Nb", "1d", 0.5, 0.5, 0.5], ["Co", "2h", 0.5, 0.5, 0.0936], ["Co", "2h", 0.5, 0.5, 0.2824]], "relaxed_in": "r²SCAN", "starting_structure": "a calculated one from the Alexandria database"}, "values": {"magnetic_order": "ferromagnetic", "kind_of_order_is_decided_in_this_method": true, "net_moment_μB_per_formula_unit": 3.55, "magnetisation_T": 0.29, "site_moments_μB": {"Ti1": -0.27, "Ti2": -0.27, "Ti3": -0.11, "Co1": 1.41, "Co2": 1.38}, "spin_polarisation_at_fermi_level_percent": 30, "list_of_orders": [{"order": "parallel spins", "energy_meV_per_magnetic_atom": 0}, {"order": "spins opposed in none of the Co1–Co1 pairs at 2.98 Å, none of the Co1–Co2 pairs at 3.01 Å and all of the Co2–Co2 pairs at 6.94 Å", "energy_meV_per_magnetic_atom": 3.2}, {"order": "spins opposed in 1/5 of the Co1–Co1 pairs at 2.98 Å, none of the Co1–Co2 pairs at 3.01 Å and none of the Co2–Co2 pairs at 6.94 Å", "energy_meV_per_magnetic_atom": 16.4}, {"order": "spins opposed in all of the Co1–Co1 pairs at 2.98 Å, none of the Co1–Co2 pairs at 3.01 Å and all of the Co2–Co2 pairs at 6.94 Å", "energy_meV_per_magnetic_atom": 129}]}, "ground_state": {"method": "r²SCAN", "program": "dft", "energy_above_hull_meV_per_atom": 18}, "notes_on_the_results": {"notes": ["By their coarse meshes of k-points, the list's energies can be several meV off.", "The opposed moments on Ti are too small to count in the order's name, and over 0.5 μB they would make it ferrimagnetic.", "This is the lowest state found from 28 collinear starts. The list's distances and energies, per Co, are from rougher runs with fewer k-points, on the structure relaxed from parallel spins. With the full k-points, and relaxed only where that promised a gain, the best other state lies 4.3 meV per Co higher. The list leaves out further states, from +20 up."]}}